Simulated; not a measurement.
{"title": "CH₃F breaking its C–F bond, on bare TiN(111), ending in Ti", "sort": "an etchant's dissociation", "process": "chemical etching, by neutral molecules or atoms in a vacuum, with no ions, light or solvent", "equation": "the surface + CH₃F(g) → CH₃ (on 3 Ti) + F (on 3 Ti)", "notation": "A star marks an atom that is bound to the rest of the solid, a dot a dangling bond, and (g) one molecule or atom in the gas.", "surface": "bare TiN(111), ending in Ti.", "molecules": ["CH₃F, fluoromethane"], "series": [{"series": "A molecule breaks one of its bonds on a bare surface (the surface: bare TiN(111), ending in Ti)", "what_changes": "the etchant", "here": "CH₃F"}, {"series": "A molecule breaks one of its bonds on a bare surface (the etchant: CH₃F)", "what_changes": "the surface and its site", "here": "bare TiN(111), ending in Ti"}], "method": {"slab": "The slab was cut from the bulk crystal, with 7 atomic layers, of which 4 are Ti. The lowest 3 are held at the bulk's places. A held layer of O covers its back. For this record DFT relaxed all but the 48 held atoms of the slab's 96 (Ti₄₈N₃₆O₁₂), in a periodic cell of 10.35 by 10.35 Å at 120° (0.93 nm²) that is 25 Å high.", "dft": "Plane-wave PAW DFT, with a cutoff of 570 eV (around which the plane waves fade out), a 3×3 mesh of k-points shifted from Γ by 0.5 and 0.5 of a step, Gaussian smearing of 0.2 eV and a dipole correction. Each gas is one molecule in a box, at the same cutoff. Structures were converged on r²SCAN+rVV10's own forces, to 0.03 eV/Å unless a doubt says otherwise, by our optimiser, in which a learned potential only chooses the next point. Each energy is then a single point with a search for lower electronic states, magnetic ones included. The values in rev-vdW-DF2 and RPBE are such single points on r²SCAN+rVV10's structures, and not those methods' own minima or saddles. RPBE has no dispersion term, so can put a state that dispersion binds, as it does a large adsorbed molecule, far too high.", "search": "Paths were searched with the potential PET-MAD (PET-MAD-S 1.6, learned from r²SCAN without spin), with D3(BJ) added. From 2 choices of reacting atoms it relaxed 112 poses with the bonds half made, tried to climb from 18 of them to saddles, and drove the bonds from 10 other starts, and found 10 paths, repeats included. The choices were of these sorts: with only F drawn to Ti; with F drawn to Ti and C to Ti. 5 of the lowest paths were then tried in DFT. The record gives one that runs downhill from the gas if there is one, and otherwise the lowest, preferring those without side reactions. Each saddle has a negative curvature in DFT, and was followed down on both sides. A lower path, or another reaction altogether, may exist. Any barrier between the gas and the path's start wasn't searched for in DFT. Beside those counts, a second search from 40 new starts, with another learned potential, offered DFT no further path. The lowest product was sought from poses of the whole gas, and then by 386 relaxations in another learned potential, with the fragments set down at random sites or as in like cases' products. DFT relaxed 3 of the forms that those searches gave. The times that are listed leave out those searches' runs on the potentials.", "zero_point_terms": "They are harmonic, from the vibrations of 12 atoms at and around the reacting bonds, with all the others held.", "warnings": "The optimiser's points go through the program's interface for dynamics, which can warn of a trajectory's energy whenever the search jumps to an unrelated structure. A real change of electronic state at a given structure shows against its single point, and is then listed as a doubt."}, "known_errors": ["This sort of step hasn't been checked against measurements. Where 17 saddles from the same search were set against experiments, mostly for small molecules on silicon and metals, r²SCAN+rVV10's energy from the gas was off by 0.38 eV on average (70% of their mean size), and too low in 16. In a related check of 14 measured bonds of H, O, Cl and I atoms to metals, r²SCAN+rVV10 overbound by a mean 12% (28% in the four with a halogen), where RPBE erred by 5%.", "In a random 44 steps with a whole barrier, a harder search from another seed moved that by a mean 0.04 eV (3%), and lowered no highest saddle by over 0.05 eV, but in two it found only a barrier 0.3 or 0.5 eV (5 or 48%) higher. Of eight with a partial or stray path, it lowered one by 1.05 eV (75% of those barriers' mean). Of 11 with no barrier, it gave a saddle in one. ", "Energies are electronic ones, extrapolated to no smearing, with no zero-point, thermal or entropy terms and no spin–orbit coupling. They hold for this slab and coverage, and the slab's size wasn't varied for this case."], "doubts": ["Some of these results are doubtful; see the notes after them."], "reacting_bonds": {"mechanism_searched": "One C–F bond parts. The halves were drawn towards open atoms of the surface, but are free to end anywhere, or to part further.", "site_and_mechanism": "with F drawn to Ti and C to Ti", "bonds_to_break": ["F101–C97"], "pairs_that_the_search_drew_together": ["Ti73–F101", "Ti74–C97"]}, "outcome": "One saddle was found on the path. The lowest product found with no other bond of the gas parted is another form of CH₃ (on 3 Ti) + F (on 3 Ti).", "values": [{"quantity": "barrier", "definition": "The energy of the saddle less that of the adsorbed complex. The path itself starts 0.13 eV above the latter, and no barrier between those two was calculated.", "eV": {"r²SCAN+rVV10": 0.27, "rev-vdW-DF2": 0.17, "RPBE": 0.37}, "agreement": "The slab's 2 methods with dispersion span 0.10 eV, or 37% of r²SCAN+rVV10's value.", "zero_point_term_to_add_eV": {"r²SCAN+rVV10": -0.08}}, {"quantity": "saddle's energy from the gas", "definition": "The energy of the saddle less that of the reactants apart. It's negative where the saddle lies below the gas's level.", "eV": {"r²SCAN+rVV10": -0.25, "rev-vdW-DF2": -0.25, "RPBE": 0.35}, "agreement": "The slab's 2 methods with dispersion agree on the sign, and span 0.00 eV, or 0% of r²SCAN+rVV10's value. RPBE, without dispersion, has the opposite sign to r²SCAN+rVV10.", "zero_point_term_to_add_eV": {"r²SCAN+rVV10": -0.05}}, {"quantity": "reverse barrier", "definition": "The energy of the saddle less that of the path's end.", "eV": {"r²SCAN+rVV10": 4.48, "rev-vdW-DF2": 4.25, "RPBE": 3.97}, "agreement": "The slab's 2 methods with dispersion span 0.23 eV, or 5% of r²SCAN+rVV10's value.", "zero_point_term_to_add_eV": {"r²SCAN+rVV10": 0.03}}, {"quantity": "adsorption energy", "definition": "The energy of the adsorbed complex less that of the reactants apart. It's negative where the gas binds, before it reacts. Only places near the reacting sites were searched.", "eV": {"r²SCAN+rVV10": -0.52, "rev-vdW-DF2": -0.42, "RPBE": -0.02}, "agreement": "The slab's 2 methods with dispersion agree on the sign, and span 0.10 eV, or 19% of r²SCAN+rVV10's value.", "zero_point_term_to_add_eV": {"r²SCAN+rVV10": 0.03}}, {"quantity": "reaction energy", "definition": "The energy of the path's end less that of the reactants apart. It's negative where the step releases energy. The product is the minimum in which this path ends, and may not be the lowest.", "eV": {"r²SCAN+rVV10": -4.73, "rev-vdW-DF2": -4.5, "RPBE": -3.62}, "agreement": "The slab's 2 methods with dispersion agree on the sign, and span 0.23 eV, or 5% of r²SCAN+rVV10's value. RPBE, without dispersion, has the same sign as r²SCAN+rVV10.", "zero_point_term_to_add_eV": {"r²SCAN+rVV10": -0.07}}, {"quantity": "reaction energy to the lowest product found", "definition": "The energy of the same bond's splitting, to the lowest product of a separate search over sites and conformers, which a learned potential proposed and DFT relaxed. No path to that product was calculated. This case's series take this value. In it C97 is bonded to H100, H99, H98, Ti82, Ti84 and Ti73; F101 is bonded to Ti76, Ti77 and Ti73.", "eV": {"r²SCAN+rVV10": -4.95, "rev-vdW-DF2": -4.75, "RPBE": -3.77}, "agreement": "The slab's 2 methods with dispersion agree on the sign, and span 0.20 eV, or 4% of r²SCAN+rVV10's value. RPBE, without dispersion, has the same sign as r²SCAN+rVV10."}], "rate_constants": {"about": "log₁₀ of rates in s⁻¹ over one saddle at one site, by harmonic transition-state theory. Each takes its method's energies, and r²SCAN+rVV10's quantum vibrations of the atoms that the zero-point terms cover, with those under 50 cm⁻¹ raised to that. The spread is that of the methods with dispersion. It isn't the whole error, since tunnelling, other paths, anharmonic motion and the other atoms' entropy are left out. None is given where a barrier is too low for the theory, or from a molecule that the method binds by under 3kT. They haven't been checked against measurements, and aren't rates of growth or etching.", "tables": [{"of": "From the gas over the saddle. It's for a free site and an ideal gas at 1 Torr, and holds while adsorbed molecules mostly desorb again. None is given where they would mostly fill the site.", "rates": [{"celsius": 600, "log10_per_second": {"r²SCAN+rVV10": 4.7, "rev-vdW-DF2": 4.8, "RPBE": 1.3}, "spread_in_decades": 0.1}]}, {"of": "From the adsorbed complex over the saddle. The molecule can desorb instead, so this doesn't rank gases by how readily they react.", "rates": [{"celsius": 25, "log10_per_second": {"r²SCAN+rVV10": 9.3, "rev-vdW-DF2": 11.0, "RPBE": null}, "spread_in_decades": 1.7}, {"celsius": 250, "log10_per_second": {"r²SCAN+rVV10": 10.9, "rev-vdW-DF2": 11.9, "RPBE": null}, "spread_in_decades": 1.0}, {"celsius": 600, "log10_per_second": {"r²SCAN+rVV10": 11.8, "rev-vdW-DF2": null, "RPBE": null}}]}, {"of": "Backwards from the path's end over the saddle.", "rates": [{"celsius": 25, "log10_per_second": {"r²SCAN+rVV10": -62.2, "rev-vdW-DF2": -58.2, "RPBE": -53.5}, "spread_in_decades": 4.0}, {"celsius": 250, "log10_per_second": {"r²SCAN+rVV10": -29.0, "rev-vdW-DF2": -26.7, "RPBE": -24.1}, "spread_in_decades": 2.3}, {"celsius": 600, "log10_per_second": {"r²SCAN+rVV10": -11.4, "rev-vdW-DF2": -10.0, "RPBE": -8.4}, "spread_in_decades": 1.4}]}]}, "notes": ["rev-vdW-DF2's values are less sure, since the program warned of the saddle, the path's end and the adsorbed complex (unconfirmed state).", "In rev-vdW-DF2 the atoms' moments differ much from r²SCAN+rVV10's in the path's end.", "RPBE's values are less sure, since the program warned of the saddle, the path's end and the adsorbed complex (unconfirmed state)."], "states": {"about": "All of these are r²SCAN+rVV10's, unless a key names another method. An atom's number is its place in the cell, and a bonded neighbour is any atom within about 1.3 times the sum of the covalent radii, which at a saddle can be a mere contact. Energies count from the surface before the step, with any arriving gas far away. An imaginary wavenumber is from DFT's curvature along a direction that the optimiser's model gave, so its size is a lower limit. Stiff vibrations are the harmonic ones above 1300 cm⁻¹, of the atoms around the reacting bonds alone. Atoms' moments are Hirshfeld's. Where a molecule has no bound empty level, its LUMO is a state of its box. A d band's centre is taken from 10 eV below the Fermi level to 5 eV above. The dipole is the whole cell's, and is positive where its positive end is on top.", "in_order": [{"state": "the surface before the step", "is": "a minimum", "bonded_neighbours_Å": {"Ti73": "N70 2.06, N72 2.06, N61 2.06", "Ti74": "N71 2.06, N62 2.06, N61 2.06"}, "bader_charges_e": {"Ti73": 1.04, "Ti74": 1.04}, "moments_muB": {"cell": 9.3, "Ti73": 0.79, "Ti74": 0.79}, "work_function_eV": 4.57, "d_band_centres_from_the_fermi_level_eV": {"Ti73": 0.89, "Ti74": 0.89}, "cell's_moment_by_method_muB": {"r²SCAN+rVV10": 9.3, "rev-vdW-DF2": 7.4, "RPBE": 8.1}, "dipole_e_Å": 0.73}, {"state": "the arriving gas", "is": "a molecule of CH₃F", "lengths_Å": {"F101–C97": 1.39}, "stiff_vibrations_per_cm": [1481, 1491, 1491, 3025, 3110, 3112], "bonded_neighbours_Å": {"C97": "H99 1.09, H100 1.09, H98 1.09, F101 1.39", "F101": "C97 1.39"}, "bader_charges_e": {"C97": 0.62, "F101": -0.67}, "homo_lumo_gap_eV": {"r²SCAN+rVV10": 8.36}}, {"state": "the adsorbed complex", "is": "a minimum off the path, the lowest that was found with the gas whole, which may lie at another site", "energy_eV": -0.52, "lengths_Å": {"F101–C97": 1.43, "F101–Ti73": 2.22, "C97–Ti73": 3.35}, "stiff_vibrations_per_cm": [1454, 1465, 1475, 3041, 3148, 3167], "bonded_neighbours_Å": {"Ti73": "N70 2.09, N61 2.09, N72 2.09, F101 2.22", "C97": "H100 1.09, H99 1.09, H98 1.09, F101 1.43", "F101": "C97 1.43, Ti73 2.22"}, "bader_charges_e": {"Ti73": 1.22, "C97": 0.49, "F101": -0.73, "sum over the atoms from the gas": -0.08}, "moments_muB": {"cell": 9.14, "Ti73": 0.78, "C97": 0.03, "F101": 0.07}, "work_function_eV": 3.72, "dipole_e_Å": 1.16}, {"state": "the path's start", "is": "a minimum", "energy_eV": -0.39, "lengths_Å": {"F101–C97": 1.47, "Ti73–F101": 2.41, "Ti74–C97": 3.59}, "other_bonds_since_the_reactants": "Ti74–F101 and Ti77–F101 formed"}, {"state": "the saddle", "is": "a saddle", "energy_eV": -0.25, "lengths_Å": {"F101–C97": 1.67, "Ti73–F101": 2.33, "Ti74–C97": 3.67}, "imaginary_wavenumber_per_cm": 836, "stiff_vibrations_per_cm": [1425, 1428, 3088, 3254, 3255], "bonded_neighbours_Å": {"Ti73": "N72 2.06, N70 2.06, N61 2.06, F101 2.33", "Ti74": "N62 2.06, N71 2.06, N61 2.06, F101 2.33", "C97": "H99 1.08, H98 1.08, H100 1.08, F101 1.67", "F101": "C97 1.67, Ti73 2.33, Ti74 2.33, Ti77 2.33"}, "bader_charges_e": {"Ti73": 1.16, "Ti74": 1.16, "C97": 0.2, "F101": -0.74, "sum over the atoms from the gas": -0.27}, "moments_muB": {"cell": 8.37, "Ti73": 0.5, "Ti74": 0.5, "C97": 0.16, "F101": 0.07}, "work_function_eV": 3.65, "dipole_e_Å": 1.19, "other_bonds_since_the_reactants": "Ti77–F101 formed"}, {"state": "the path's end", "is": "a minimum", "energy_eV": -4.73, "lengths_Å": {"F101–C97": 3.07, "Ti73–F101": 2.11, "Ti74–C97": 2.38}, "stiff_vibrations_per_cm": [1306, 1319, 1371, 2750, 2830, 2914], "bonded_neighbours_Å": {"Ti73": "N70 2.08, N61 2.08, N72 2.08, F101 2.11", "Ti74": "N71 2.09, N61 2.11, N62 2.11, F101 2.19, C97 2.38", "C97": "H100 1.11, H99 1.11, H98 1.12, Ti75 2.34, Ti83 2.35, Ti74 2.38", "F101": "Ti73 2.11, Ti77 2.12, Ti74 2.19"}, "bader_charges_e": {"Ti73": 1.25, "Ti74": 1.36, "C97": -0.67, "F101": -0.81, "sum over the atoms from the gas": -1.51}, "moments_muB": {"cell": 6.96, "Ti73": 0.47, "Ti74": 0.2, "C97": 0.03, "F101": 0.05}, "work_function_eV": 4.25, "dipole_e_Å": 0.89, "other_bonds_since_the_reactants": "Ti74–F101, Ti75–C97, Ti77–F101 and Ti83–C97 formed"}]}, "structures": {"about": "Positions in Å of the reacting groups and the atoms that hold them, with the vacuum along +z. The minima and saddles are r²SCAN+rVV10's. The slab is periodic in its plane, so two bonded atoms may be printed a cell apart.", "the path's start": "N61 -3.45 8.96 13.12; N62 -3.45 11.95 13.08; N70 -6.04 7.47 13.08; N71 -6.04 10.45 13.08; N72 -3.45 5.97 13.08; Ti73 -4.33 7.44 14.20; Ti74 -4.33 10.48 14.20; Ti75 -6.89 11.95 14.21; Ti77 -1.70 8.96 14.20; Ti83 -6.90 8.96 14.20; C97 -3.45 8.96 17.33; H98 -2.95 8.03 17.61; H99 -4.49 8.99 17.61; H100 -2.89 9.85 17.61; F101 -3.45 8.96 15.86", "the saddle": "N61 -3.45 8.96 13.09; N62 -3.45 11.95 13.08; N70 -6.04 7.47 13.08; N71 -6.04 10.45 13.08; N72 -3.45 5.97 13.08; Ti73 -4.32 7.46 14.21; Ti74 -4.32 10.46 14.21; Ti75 -6.89 11.95 14.21; Ti77 -1.72 8.96 14.21; Ti83 -6.90 8.96 14.20; C97 -3.45 8.94 17.43; H98 -2.96 8.00 17.62; H99 -4.52 8.98 17.63; H100 -2.89 9.84 17.64; F101 -3.45 8.96 15.76", "the path's end": "N61 -3.46 8.96 13.02; N62 -3.45 11.94 13.09; N70 -6.03 7.48 13.09; N71 -6.03 10.45 13.02; N72 -3.44 5.98 13.09; Ti73 -4.29 7.49 14.23; Ti74 -4.35 10.43 14.26; Ti75 -6.86 11.89 14.23; Ti77 -1.78 8.97 14.24; Ti83 -6.89 9.00 14.22; C97 -6.08 10.44 15.89; H98 -6.58 9.53 16.32; H99 -6.64 11.28 16.36; H100 -5.11 10.46 16.42; F101 -3.45 8.90 15.55"}, "notes_on_the_results": {"doubts": ["This slab's lowest state is magnetic in r²SCAN+rVV10, and more weakly so in RPBE, which wasn't checked against a measurement.", "The program warned of the electronic state or energy of the lowest product (unconfirmed state).", "The program warned of the lowest product in rev-vdW-DF2 (unconfirmed state).", "The program warned of the lowest product in RPBE (unconfirmed state).", "The program warned of the electronic state or energy of the path's end (unconfirmed state).", "The program warned of the electronic state or energy of the adsorbed complex (unconfirmed state)."]}, "run_times": ["search for the step's paths with the learned potential PET-MAD and D3(BJ) (101 atoms): 684 s on 16 vCPUs (Intel Xeon).", "starts for a second search with the learned potential PET-MAD and D3(BJ) (101 atoms): 379 s on 8 vCPUs (AMD EPYC).", "searches for saddles and their ends with a learned potential, and not DFT (101 atoms): 150 s on one shared H100.", "r²SCAN+rVV10 relaxation, with the learned potential PET-MAD choosing the steps, 7 runs (96 to 101 atoms): 1,407 to 8,143 s each on 16 vCPUs (AMD EPYC, AMD EPYC 9755, Intel Xeon).", "r²SCAN+rVV10 single point, with a search for lower electronic states, 10 runs (96 to 101 atoms): 2,006 to 8,918 s each on 16 vCPUs (AMD EPYC, AMD EPYC 9755, Intel Xeon, Intel Xeon 6975P-C).", "r²SCAN+rVV10 relaxation of a molecule in the DFT code, with the learned potential PET-MAD choosing the steps (5 atoms): 12 s on 8 vCPUs (AMD EPYC).", "r²SCAN+rVV10 single point of a molecule in the DFT code, with a search for lower electronic states (5 atoms): 22 s on 8 vCPUs (AMD EPYC).", "r²SCAN+rVV10 search for saddles and their ends in the DFT code, with the learned potential PET-MAD choosing the steps (101 atoms): 15,458 s on 16 vCPUs (AMD EPYC).", "rev-vdW-DF2 single point, with a search for lower electronic states, 2 runs (96 to 101 atoms): 1,874 to 1,930 s each on 16 vCPUs (AMD EPYC 9755, Intel Xeon).", "RPBE single point, with a search for lower electronic states, 2 runs (96 to 101 atoms): 1,130 to 2,738 s each on 16 vCPUs (Intel Xeon 6975P-C, Intel Xeon Platinum 8259CL).", "rev-vdW-DF2 single point of a molecule in the DFT code, with a search for lower electronic states (5 atoms): 15 s on 8 vCPUs (AMD EPYC).", "RPBE single point of a molecule in the DFT code, with a search for lower electronic states (5 atoms): 9 s on 8 vCPUs (AMD EPYC).", "rev-vdW-DF2 single points on 3 structures in the DFT code, with a search for lower electronic states (101 atoms): 4,594 s on 16 vCPUs (Intel Xeon).", "RPBE single points on 3 structures in the DFT code, with a search for lower electronic states (101 atoms): 3,258 s on 16 vCPUs (AMD EPYC).", "r²SCAN+rVV10 force constants by finite differences in the DFT code, 4 runs (96 to 101 atoms): 4,083 to 5,531 s each on 16 vCPUs (AMD EPYC, Intel Xeon 6975P-C).", "r²SCAN+rVV10 force constants by finite differences in the DFT code (5 atoms): 70 s on 8 vCPUs (AMD EPYC)."]}